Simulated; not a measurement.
{"series": "cyclo[C(CH)CCCHCH]* → CHCCHCHCC*, on the clean faces of conductors", "what_changes": "the face", "about": "These values are gathered from the members' own records, and the series may have further members that aren't given here. A pair of members is compared in the methods that have both. The methods disagree on it if two put it in opposite orders, each by more than any stated margin, and it's otherwise too close to tell if one is within that margin. Signs are counted likewise. A percentage is null where the mean size is within the margin. Agreement between methods doesn't show that they're right.", "quantities": [{"quantity": "the reaction's energy, in eV", "methods_and_checks": ["Plane-wave PAW DFT. rev-vdW-DF2 made the structures and vibrations, from starts that learned potentials proposed, and r²SCAN+rVV10, optB88-vdW and RPBE are single points on those structures. optB88-vdW is close kin to rev-vdW-DF2, so their agreement shows little, and RPBE has no dispersion, so it binds large fragments too weakly. A star marks what is adsorbed. Each fragment is alone in its cell on a clean face, where a film that grows is crowded and rough. Energies are electronic, with no zero-point energy unless they say so. Against 9 binding energies of H, O and small molecules on Ru, Rh and Ir, derived from measurements, the mean absolute error was 0.33 eV (29% of the mean size) in rev-vdW-DF2, 0.49 (43%) in r²SCAN+rVV10, 0.33 (29%) in optB88-vdW and 0.29 (25%) in RPBE. In rev-vdW-DF2, all of them were too strong. RPBE's error is mostly that of NH₃ and two alkanes, which it binds too weakly or not at all. In rev-vdW-DF2, 7 differences between them of over 0.2 eV (0.61 on average) were 25% off, and 100% had the right sign. So rev-vdW-DF2 missed our pass mark (0.2 eV and 25%, with differences under 50% off and 85% right in sign). Trends between faces are barely tested. No measured case had a halogen, a precursor or a large ligand, or was on Mo or a compound."], "members": [{"member": "D0₂₃-ZrAl₃(110)", "rev-vdW-DF2": 0.69, "r²SCAN+rVV10": 0.75, "optB88-vdW": 0.69, "RPBE": 0.76}, {"member": "IrSi(011)", "rev-vdW-DF2": 1.27, "r²SCAN+rVV10": 1.1, "optB88-vdW": 1.36, "RPBE": 1.28}, {"member": "PtSi(011)", "rev-vdW-DF2": 0.68, "r²SCAN+rVV10": 0.53, "optB88-vdW": 0.55, "RPBE": 0.22}], "agreement": {"margin": 0.05, "all methods but RPBE": {"on_each_member's_sign": {"agree": 3, "disagree": 0}, "on_each_pair's_order": {"agree": 2, "disagree": 0, "too_close_to_tell": 1}}, "all methods": {"on_each_member's_sign": {"agree": 3, "disagree": 0}, "on_each_pair's_order": {"agree": 2, "disagree": 0, "too_close_to_tell": 1}}, "r²SCAN+rVV10 against rev-vdW-DF2": {"on_each_member's_sign": {"agree": 3, "disagree": 0}, "on_each_pair's_order": {"agree": 2, "disagree": 0, "too_close_to_tell": 1}, "mean_difference": -0.0867, "mean_absolute_difference_as_percent_of_the_mean_size": 14.4, "mean_absolute_difference_in_changes_between_members_as_percent_of_their_mean_size": 39.0}, "optB88-vdW against rev-vdW-DF2": {"on_each_member's_sign": {"agree": 3, "disagree": 0}, "on_each_pair's_order": {"agree": 2, "disagree": 0, "too_close_to_tell": 1}, "mean_difference": -0.0133, "mean_absolute_difference_as_percent_of_the_mean_size": 8.3, "mean_absolute_difference_in_changes_between_members_as_percent_of_their_mean_size": 37.3}, "RPBE against rev-vdW-DF2": {"on_each_member's_sign": {"agree": 3, "disagree": 0}, "on_each_pair's_order": {"agree": 2, "disagree": 0, "too_close_to_tell": 1}, "mean_difference": -0.127, "mean_absolute_difference_as_percent_of_the_mean_size": 20.5, "mean_absolute_difference_in_changes_between_members_as_percent_of_their_mean_size": 89.8}}}, {"quantity": "the barrier, as the rise from the reactants to the highest of them, the top and the products, in eV", "methods_and_checks": ["Plane-wave PAW DFT. rev-vdW-DF2 made the structures and vibrations, from starts that learned potentials proposed, and r²SCAN+rVV10, optB88-vdW and RPBE are single points on those structures. optB88-vdW is close kin to rev-vdW-DF2, so their agreement shows little, and RPBE has no dispersion, so it binds large fragments too weakly. A star marks what is adsorbed. Each fragment is alone in its cell on a clean face, where a film that grows is crowded and rough. Energies are electronic, with no zero-point energy unless they say so. Against 15 barriers of small molecules on Ru, Rh, Ir and NiAl, derived from measurements (three are those of functionals that match molecular beams, one of them RPBE), the mean absolute error was 0.41 eV (46% of the mean size) in rev-vdW-DF2, 0.50 (55%) in r²SCAN+rVV10, 0.35 (39%) in optB88-vdW and 0.16 (18%) in RPBE. On average rev-vdW-DF2 put the 7 from the gas 0.56 eV (77%) too low, the 5 splittings on the surface 0.29 eV (31%) too low and the 3 recombinations 0.28 eV (22%) too high. In rev-vdW-DF2, 29 differences between them of over 0.2 eV (0.87 on average) were 58% off, and 86% had the right sign. So rev-vdW-DF2 missed our pass mark (0.2 eV and 25%, with differences under 50% off and 85% right in sign). RPBE met it. Trends between faces are barely tested. No measured case had a halogen, a precursor or a large ligand, or was on Mo or a silicide."], "members": [{"member": "D0₂₃-ZrAl₃(110)", "rev-vdW-DF2": 1.62, "r²SCAN+rVV10": 1.7, "optB88-vdW": 1.59, "RPBE": 1.57}, {"member": "IrSi(011)", "rev-vdW-DF2": 1.98, "r²SCAN+rVV10": 2.17, "optB88-vdW": 1.89, "RPBE": 1.78}, {"member": "PtSi(011)", "rev-vdW-DF2": 2.67, "r²SCAN+rVV10": 2.75, "optB88-vdW": 2.59, "RPBE": 2.5}], "agreement": {"margin": 0.05, "all methods but RPBE": {"on_each_member's_sign": {"agree": 3, "disagree": 0}, "on_each_pair's_order": {"agree": 3, "disagree": 0}}, "all methods": {"on_each_member's_sign": {"agree": 3, "disagree": 0}, "on_each_pair's_order": {"agree": 3, "disagree": 0}}, "r²SCAN+rVV10 against rev-vdW-DF2": {"on_each_member's_sign": {"agree": 3, "disagree": 0}, "on_each_pair's_order": {"agree": 3, "disagree": 0}, "mean_difference": 0.117, "mean_absolute_difference_as_percent_of_the_mean_size": 5.6, "mean_absolute_difference_in_changes_between_members_as_percent_of_their_mean_size": 10.5}, "optB88-vdW against rev-vdW-DF2": {"on_each_member's_sign": {"agree": 3, "disagree": 0}, "on_each_pair's_order": {"agree": 3, "disagree": 0}, "mean_difference": -0.0667, "mean_absolute_difference_as_percent_of_the_mean_size": 3.2, "mean_absolute_difference_in_changes_between_members_as_percent_of_their_mean_size": 5.7}, "RPBE against rev-vdW-DF2": {"on_each_member's_sign": {"agree": 3, "disagree": 0}, "on_each_pair's_order": {"agree": 3, "disagree": 0}, "mean_difference": -0.14, "mean_absolute_difference_as_percent_of_the_mean_size": 6.7, "mean_absolute_difference_in_changes_between_members_as_percent_of_their_mean_size": 14.3}}}]}